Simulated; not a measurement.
{"formula": "NbO2", "space_group": "I4_1/a", "property": "orbital make-up of the electronic states", "method": {"name": "r²SCAN, with Löwdin's projections of the states", "program": "our DFT code", "known_error": "In our tests on 61 crystals, our DFT code and VASP agreed within 0.05 eV on a centre and 1 point on a share nine times in ten, but another choice of orbitals often changes a share by 10 to 60% of itself, and typically moves a centre by 0.1 eV, or by 0.3 for an early metal's d and 0.7 for a metal's p."}, "notes": ["Our DFT code projects the states on free atoms' orbitals, made orthogonal by Löwdin's method, and our own script averages over energy, so counts and shares are approximate.", "A shell's centre is the mean energy of the middle 80% of its filled states, over all its element's atoms, and its marks are the means around their 10% and 90% points. Its count includes its share of the bonds, so a formally empty shell has one too.", "What a shell has below the lowest energy that is counted, as in the 2s bands of N, O and F, is left out, so its count can be short.", "Energies are from the valence-band top, and states are counted down to −12 eV. A shell may have gaps between its marks, so its centre is a mean and needn't be a level. Weight in a distant band can pull a mark far out, and the centre too.", "The shares of the highest filled and the lowest empty state are means over any states that are degenerate with them. Those within 0.3 eV can differ, since a flatter band nearby can outweigh that state.", "The rest of the states lies in shells that aren't named, such as most elements' outer s, or in no orbital, as between the atoms. Most metals' empty p shells aren't projected on, so their neighbours' counts and shares take in part of that weight."], "values": {"filled_shells": {"Nb 4d": {"electrons_per_atom": 2.8, "centre_eV": -4.47, "lower_mark_eV": -7.4, "upper_mark_eV": -0.2}, "O 2p": {"electrons_per_atom": 4.9, "centre_eV": -5.02, "lower_mark_eV": -7.1, "upper_mark_eV": -3.3}}, "shares_within_0.3_eV_of_the_valence_band_top_percent": {"Nb 4d": 82, "O 2p": 15, "the rest": 3}, "shares_within_0.3_eV_of_the_conduction_band_bottom_percent": {"Nb 4d": 84, "O 2p": 13, "the rest": 3}, "shares_of_the_highest_filled_state_percent": {"Nb 4d": 88, "O 2p": 9, "the rest": 3}, "shares_of_the_lowest_empty_state_percent": {"Nb 4d": 89, "O 2p": 9, "the rest": 2}}, "structure": {"origin_choice": 2, "cell": {"a": 13.728, "c": 5.99}, "sites": [["Nb", "16f", 0.1139, 0.1244, 0.4736], ["Nb", "16f", 0.1251, 0.3845, 0.2206], ["O", "16f", 0.0127, 0.3742, 0.9897], ["O", "16f", 0.0259, 0.3757, 0.5032], ["O", "16f", 0.1251, 0.0129, 0.2572], ["O", "16f", 0.125, 0.0238, 0.7486]], "relaxed_in": "r²SCAN", "starting_structure": "a measured one from the Crystallography Open Database"}, "ground_state": {"method": "r²SCAN", "program": "our DFT code", "energy_above_hull_meV_per_atom": 0, "magnetic_order": "none"}, "notes_on_the_results": {"notes": ["The remaining notes are on the crystal's structure and ground state.", "At its size, the gap in r²SCAN is typically 20 to 40% too narrow, by our tests, and can be under half the real one."]}, "run_times": {"this_property": ["Our DFT code, r²SCAN single point with density of states (48 atoms, 6×6×6 k-mesh, 10×10×10 k-mesh for the density of states): 4.0 min on 16 vCPUs (Intel Xeon)."]}}